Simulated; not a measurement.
{"formula": "Zn(IO3)2", "space_group": "P2_1", "property": "spontaneous polarisation and its reversal", "method": {"name": "r²SCAN, by the Berry phase along a path from a relaxed non-polar structure, at 0 K", "program": "The DFT code, with our own scripts for that structure, the path, the branch and the barrier", "known_error": "No measurement tests this route's polarisation, but those of 22 ferroelectric phases were typically 28% from the measured ones in our tests."}, "notes": ["The polarisation by this route is the change from the reference, a non-polar structure halfway to the reversed crystal, on the one branch that the Berry phase follows over 11 points of a path from there to the crystal, which are interpolated and not relaxed. It is the charge that this route carries, and one that moves other atoms, or turns whole molecules, can give another size or the opposite sign.", "The reference was relaxed with its symmetry held, and is given with its own axes, origin and order of sites.", "The shifts of the crystal's sites run from the reference to the crystal, and are measured from the mean of the O atoms.", "The ideal field comes from the path's steepest slope of the energy against the polarisation, with the whole crystal turning over at once. Real crystals switch at far lower fields, by moving the walls between domains, if they don't break down first.", "Of six far references that were found, DFT was given only the two that a learned potential, PET-OMat, chose after relaxing each itself. No value here is the potential's.", "References were sought only in the crystal's primitive cell. An antipolar order that needs a larger cell wasn't tried, and could lie far lower, even below the crystal.", "Beside a near reference, a far one is taken for the top of the polar well only where a firm path with a low barrier leads to it.", "The values leave out spin–orbit coupling.", "The remaining notes are on the crystal's structure and ground state.", "The gap in r²SCAN is typically 20 to 30% too narrow, by our tests."], "caution": "Some of these results are doubtful; see the notes after them.", "values": {"spontaneous_polarisation_μC_per_cm2": null, "switching_barrier_upper_bound_meV_per_atom": 382, "polar_well_depth_upper_bound_meV_per_atom": 210, "ideal_switching_field_upper_bound_MV_per_cm": 117, "polarisation_by_this_route_μC_per_cm2": 145, "its_components_along_the_axes_μC_per_cm2": {"b": -145}, "quanta_between_branches_μC_per_cm2": {"b": 31.0}, "shifts_along_the_polarisation_Å": {"Zn": 1.3, "I1": 0.23, "I2": 0.59, "O1": 0.15, "O2": 0.18, "O3": -0.43, "O4": 0.18, "O5": 0.08, "O6": -0.16}, "reference_band_gap_eV": 2.07, "reference_energy_above_the_crystal_meV_per_atom": 210, "reference_structure": {"space_group": "P2_12_12", "cell": {"a": 4.698, "b": 9.068, "c": 6.213}, "sites": [["Zn", "2a", 0, 0, 0.2139], ["I", "4c", 0.2246, 0.3382, 0.225], ["O", "2a", 0, 0, 0.9111], ["O", "2b", 0, 0.5, 0.3625], ["O", "4c", 0.0041, 0.1852, 0.3501], ["O", "4c", 0.0455, 0.3415, 0.9681]]}}, "structure": {"cell": {"a": 5.493, "b": 5.176, "c": 9.42, "beta": 90.47}, "sites": [["Zn", "2a", 0.2312, 0, 0.2449], ["I", "2a", 0.2629, 0.433, 0.5669], ["I", "2a", 0.2698, 0.9139, 0.8995], ["O", "2a", 0.0129, 0.769, 0.3751], ["O", "2a", 0.0929, 0.7167, 0.776], ["O", "2a", 0.1507, 0.7902, 0.066], ["O", "2a", 0.338, 0.2219, 0.419], ["O", "2a", 0.4465, 0.2318, 0.1036], ["O", "2a", 0.4704, 0.2828, 0.6948]], "relaxed_in": "r²SCAN", "starting_structure": "a calculated one from the Materials Project"}, "ground_state": {"method": "r²SCAN", "program": "dft", "energy_above_hull_meV_per_atom": 0, "magnetic_order": "none"}, "notes_on_the_results": {"notes": ["Those differ slightly, which adds to the error of any difference between the runs, and can by itself fail a check.", "The polarisation is given as this route's and not as the crystal's, since a path with a barrier of over 300 meV per atom doesn't show that a field could reverse the crystal.", "The path has a hump, 51% of the way from the crystal to the reference. It may be far smaller or absent on a better path, and another route could be easier. Without the hump, the barrier would be the reference's own height.", "The path has a gap at every point that was calculated.", "Another reference, in space group P2_12_12, lies 236 meV per atom above the crystal. It gives no polarisation, since it has no gap, or one under 0.15 eV, in r²SCAN (whose gaps are usually too narrow).", "The search went on to far references, which take a large shear, or a shift of over 1.2 Å for some atom or 0.56 Å as a root mean square. Their paths' values are printed only for comparison, since a real crystal may well not switch by so long a route.", "A far one, in space group P2_12_12, lies 210 meV per atom above the crystal. Its unrelaxed path's barrier is 313 meV per atom, and it carries 83.4 μC/cm².", "A far one, in space group Pnnm, lies 41.4 meV per atom above the crystal. It gives no polarisation, since on the way to it the gap closes, or falls under 0.15 eV, in r²SCAN (whose gaps are usually too narrow)."]}, "run_times": {"this_property": ["r²SCAN relaxation, 7 runs (18 atoms, 36 k-points): from 25 s (5 steps) to 80 s (15 steps) on 4 vCPUs (AMD EPYC), summing to 4.8 min.", "r²SCAN relaxation, 9 runs (18 atoms): from 5 s (36 k-points, 2 steps) to 36 s (36 k-points, 25 steps) on 16 vCPUs (AMD EPYC), summing to 3.1 min.", "r²SCAN single point, 2 runs (18 atoms): 10 s (144 k-points) and 22 s (392 k-points) on 16 vCPUs (AMD EPYC).", "r²SCAN single point (18 atoms, 144 k-points): 23 s on 4 vCPUs (AMD EPYC).", "r²SCAN single point with band energies, 3 runs (18 atoms, 36 k-points): from 13 s (bands at 73 k-points) to 15 s (bands at 78 k-points) on 16 vCPUs (AMD EPYC), summing to 43 s.", "r²SCAN single point with band energies, 5 runs (18 atoms, 36 k-points): from 13 s (bands at 11 k-points) to 18 s (bands at 13 k-points) on 4 vCPUs (AMD EPYC), summing to 77 s.", "r²SCAN single point with Berry-phase polarisation, 16 runs (18 atoms): from 15 s (75 k-points) to 40 s (168 k-points) on 4 vCPUs (AMD EPYC), summing to 7.1 min.", "r²SCAN single point with Berry-phase polarisation, 21 runs (18 atoms, 168 k-points): 12 to 20 s each on 16 vCPUs (AMD EPYC), summing to 5.5 min.", "The learned potential PET-OMat, screening of polarisation-switching paths (18 atoms, 6 paths): 30 s on 4 vCPUs (AMD EPYC).", "r²SCAN single point with Berry-phase polarisation (18 atoms, 75 k-points): 1.7 min on 4 vCPUs (AMD EPYC).", "r²SCAN single point with Berry-phase polarisation, stopped by an error, 2 runs (18 atoms, 75 k-points): 43 to 67 s each on 16 vCPUs.", "Together these used 4.2 vCPU-hours."]}}